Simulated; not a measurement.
{"formula": "Na2Pd(OH)6", "space_group": "P-3", "property": "band gap", "method": {"name": "HSE06, without phonons or spin–orbit coupling, but for the values that name the coupling", "program": "dft", "known_error": "We have no test on such crystals, and in our tests on nine compounds of Pd, Pt or Ir without moments, none an oxide, fluoride or chloride, HSE06 missed the measured gap by 0.3 eV on average, either way."}, "notes": ["If this gap lies between the filled and the empty d levels of Pd, excitations within that shell can absorb light far below it.", "HSE06's band edges were sought on its k-mesh, at points where the ground state's bands lie at or near their edges, and where its own levels pointed to a narrower gap. So a place that symmetry doesn't fix is usually taken from those bands, and is only rough.", "Coordinates of k are in the reciprocal axes of the conventional cell."], "structure": {"cell": {"a": 5.73, "c": 4.56}, "sites": [["Na", "2d", "1/3", "2/3", 0.0586], ["Pd", "1a", 0, 0, 0], ["O", "6g", 0.0236, 0.3014, 0.7544], ["H", "6g", 0.1522, 0.3289, 0.5991]], "relaxed_in": "r²SCAN+rVV10", "starting_structure": "a calculated one, made by putting other elements into a structure from the Materials Project or the Crystallography Open Database and relaxing it with the learned potential PET-OMat"}, "values": {"band_gap_eV": 3.91, "gap_type": "indirect", "valence_top_at": "near k = (0.65, −0.32, 0.47)", "conduction_bottom_at": "L", "least_direct_gap_eV": 3.95, "least_direct_gap_at": "L", "band_gap_with_spin_orbit_eV": 3.92}, "ground_state": {"method": "r²SCAN+rVV10", "program": "dft", "energy_above_hull_meV_per_atom": 0, "band_gap_eV": 2.44, "magnetic_order": "none"}, "notes_on_the_results": {"notes": ["The gap with spin–orbit coupling is HSE06's, plus the 0.01 eV that the coupling adds to the gap in r²SCAN on this structure."]}, "run_times": {"this_property": ["HSE06 single point with band energies (15 atoms, 80 k-points, bands at 3 k-points): 9 s on 16 vCPUs (AMD EPYC).", "r²SCAN single point, 2 runs (15 atoms): 8 s (80 k-points) and 14 s (324 k-points) on 4 vCPUs (Intel Xeon).", "r²SCAN single point with band energies (15 atoms, 80 k-points, bands at 106 k-points): 3 s on 16 vCPUs (AMD EPYC).", "r²SCAN single point with band energies, 2 runs (15 atoms, 80 k-points): 6 s (bands at 21 k-points) and 8 s (bands at 54 k-points) on 4 vCPUs.", "r²SCAN+SOC single point with band energies (15 atoms, 80 k-points, with a search for the band edges over many further k-points): 6 s on 16 vCPUs (Intel Xeon).", "Together these used 7.2 vCPU-minutes.", "Of these, the runs added for a study of the band edges with spin–orbit coupling (methods run: r²SCAN, r²SCAN+SOC) used 4.8 vCPU-minutes.", "A calculation may also rest on runs that weren't added for it."]}}